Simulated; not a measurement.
{"formula": "NaNO2", "space_group": "Imm2", "property": "the elastic constants, and the bulk, shear and Young's moduli", "method": {"name": "small strains, starting from the crystal as relaxed in LDA", "program": "our DFT code", "run_in": "LDA", "as_run": ["Our DFT code strained the relaxed crystal, in LDA."], "by_quantity": ["bulk modulus: LDA, Hill's mean"], "in_general": "The cell is strained slightly along each independent direction, its atoms are relaxed, and the elastic constants are read from the stresses, in the ground state's own method and magnetic order. The moduli are Hill's means for a dense polycrystal at 0 K. They say how a perfect crystal gives at first, and nothing of when it yields or breaks. Our DFT code, VASP or ABINIT gives the forces and stresses, and our own scripts fit the constants to them. Outside our DFT code they also relax the atoms, and they correct VASP's stress for its cutoff."}, "notes": ["Our DFT code strained the relaxed crystal, in LDA."], "caution": "Some of these results are doubtful; see the notes after them.", "structure": {"cell": {"a": 3.384, "b": 5.308, "c": 5.373}, "sites": [["Na", "2a", 0, 0, 0], ["N", "2a", 0, 0, 0.4609], ["O", "4d", 0, 0.1977, 0.5866]], "relaxed_in": "LDA", "starting_structure": "a measured one from the Crystallography Open Database"}, "values": {"bulk_modulus_in_GPa": 35, "shear_modulus_in_GPa": 13, "Young's_modulus_in_GPa": 35}, "notes_on_the_results": {"notes": ["Elastic constants in GPa (atoms relaxed under strains of about 1%, x along a and y in the plane of a and b): C₁₁ = 41.6, C₁₂ = 31.2, C₁₃ = 13.0, C₂₂ = 89.6, C₂₃ = 17.0, C₃₃ = 86.0, C₄₄ = 14.4, C₅₅ = 4.2, C₆₆ = 10.1.", "A polycrystal, by Hill's mean: bulk modulus 35.4 GPa, shear modulus 13.0 GPa, Young's modulus 34.7 GPa, Poisson's ratio 0.34. The crystal is so anisotropic that the mean is only a rough guide, since Reuss's and Voigt's bounds put the shear modulus between 9.8 and 16.1 GPa."]}, "run_times": {"this_calculation": ["Our DFT code, LDA relaxation in a fixed cell for the elastic constants, 7 runs (4 atoms, 384 k-points): from 2 s (1 step) to 16 s (6 steps) on 4 vCPUs, summing to 72 s."]}}